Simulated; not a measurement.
{"step": "Ti(CH3CH(CH3)O)4* → Ti(CH3CH(CH3)O)3* + CH3CH(CH3)O*", "covered_by": "CH3CH(CH3)O*, 5 in the cell, or 2.8 a nm²", "face": "C54-TiSi₂(111)", "about": "Part of a network of reactions for the thermal atomic layer deposition of TiSi2 on itself. The slab was cut from the crystal at rev-vdW-DF2's lattice (a = 4.805, b = 8.267, c = 8.541 Å), and is 6.9 Å thick, with its lowest 42% of atoms held and Si outermost. In rev-vdW-DF2 it had the lowest surface energy of 26 endings of 9 low-index faces that aren't polar, each in its smallest cell, at chemical potentials midway between those of the film's equilibria with its two neighbouring solids. In rev-vdW-DF2's tests of this slab with Cl, CO and an adatom, a finer k-mesh than the energies' moved an energy of adsorption by up to 0.01 eV (1.1%), a wider cell (where the site was the same) by 0.006 eV (0.5%), and more held layers by 0.04 eV (3.5%), where the percentages are of those energies' mean size. The film is taken to be this form of the crystal, though it may grow in another, or be amorphous.", "method": "Plane-wave PAW DFT in our DFT code. rev-vdW-DF2 made the structures and vibrations, from starts that learned potentials proposed, and r²SCAN+rVV10, optB88-vdW and RPBE are single points on those structures. optB88-vdW is close kin to rev-vdW-DF2, so their agreement shows little. RPBE has no dispersion, so it binds large fragments too weakly, to the slab and to each other. A star marks what is adsorbed. Energies are electronic, with no zero-point energy unless they say so. PET-MAD ran with D3 dispersion. The slab is Ti32Si64, with its lowest 40 atoms held, in a cell of 1.82 nm² by 27.5 Å, with a dipole correction. Its k-mesh is 2×2 shifted for structures and 2×2 shifted for energies, which are extrapolated from a Gaussian smearing of 0.2 eV. Each energy had a search for lower electronic states. rev-vdW-DF2's also tested for a magnet, and the other methods have spin only where it found one. In a bond or a structure the slab's atoms are marked (s) and the layer's (l), and z is from the slab's highest atom under the layer alone. Atoms count as bonded within 1.22 times the sum of their covalent radii plus 0.1 Å, and hollows of different stacking aren't told apart. Wavenumbers are with the slab held still, so by the reduced mass the stretch of a bond to one of its atoms is too low, by up to about half where that atom is much the lighter. The layer is held still too, so the stretch of a heavy atom's bond to one of its light atoms can be several times too low. The layer's copies are spectators, and whatever the equation names is added to them. Every structure has that same count, which stay whole on the slab but are arranged anew, and its energy is taken against the layer alone, as its own search arranged it, which needn't be the lowest way. What is added can squeeze the spectators into the rest of a small cell, which can cost more than on a wide face at this coverage. Only a metal atom that is added, bare or in a complex, may bond to spectators, and not if one of its ligands is their like. Any other bond to one counts as another species, and so as another step. Whether such a layer would form, or last at a process's temperature, isn't tested here. Each reactant and product is at its lowest found, in a cell of its own with the whole layer. But Ti(CH3CH(CH3)O)4* was sought by landing the free molecule, so a lower form may lie behind a barrier. A path may pass through such a form, and the values still count from the given one.", "the_layer_alone_in_rev-vdW-DF2": {"copies_by_their_bonds": {"O to 1 Si and 1 Ti": 4, "O to 1 Si": 1}, "it_rebuilds_the_face": "It moves atoms of the slab by up to about 1.1 Å."}, "search": "The learned potential PET-MAD began 18 scans and 40 guesses with the bonds half made, tried tops in 64 further arrangements of the spectators, and refined the lowest. DFT tried 3 of its lowest paths, and a lower one may exist. Moves between sites, of the spectators too, are taken to be faster than the step.", "known_errors": ["Against 15 barriers of small molecules on Ru, Rh, Ir and NiAl, derived from measurements (three are those of functionals that match molecular beams, one of them RPBE), the mean absolute error was 0.41 eV (46% of the mean size) in rev-vdW-DF2, 0.50 (55%) in r²SCAN+rVV10, 0.35 (39%) in optB88-vdW and 0.16 (18%) in RPBE. On average rev-vdW-DF2 put the 7 from the gas 0.56 eV (77%) too low, the 5 splittings on the surface 0.29 eV (31%) too low and the 3 recombinations 0.28 eV (22%) too high. In rev-vdW-DF2, 29 differences between them of over 0.2 eV (0.87 on average) were 58% off, and 86% had the right sign. So rev-vdW-DF2 missed our pass mark (0.2 eV and 25%, with differences under 50% off and 85% right in sign). RPBE met it. Trends between faces are barely tested. No measured case had a halogen, a precursor or a large ligand, or was on Mo or a silicide.", "In all 26 whole reactions that were checked against tabulated enthalpies (of metal halides, carbonyls and RuO₄), all four methods put the way from the gaseous precursor to the film too far uphill, by a mean 1.6 to 1.9 eV a molecule (47% to 57% of the mean size). Their spread doesn't show this error, and how it's shared among the steps is unknown.", "That check is of clean faces. Among spectators only two values were checked, water's binding among O on Ru and CO's barrier to burning among O on Rh (with 0.44 of a layer, against the measured 0.5), and the mean absolute error was 0.18 eV (20% of the mean size) in rev-vdW-DF2, 0.33 (37%) in r²SCAN+rVV10, 0.18 (21%) in optB88-vdW and 0.27 (30%) in RPBE. These are too few for a pass.", "A lower arrangement may exist. A fragment that is no step's reactant has seldom had such a start.", "Of 161 random states and tops on covered faces, a search twice as long from another seed found one lower by over 0.1 eV for 29 (18%), by 1.12 eV at most, and only a higher one for 25. It found one for 1 of the 2 that had none.", "In 14 random cases with no spin in the narrower cells, VASP's r²SCAN+rVV10 gave the saddles' heights over their two ends within 0.008 eV of this program's on average (1.0% of their mean size), and 0.04 eV at worst."], "outcome": "The top is a saddle that was converged on DFT's forces, with a negative curvature along its mode. DFT relaxations from its two sides gave the structures before and after it. Those could stop at 0.05 eV/Å, so either may be a shelf and no true minimum.", "top_above_the_reactants_eV": {"covered": {"rev-vdW-DF2": 1.39, "r²SCAN+rVV10": 1.26, "optB88-vdW": 1.35, "RPBE": 3.06, "range": "1.80 eV, 102% of their mean size (0.13 eV without RPBE)"}, "clean": {"rev-vdW-DF2": 1.4, "r²SCAN+rVV10": 1.46, "optB88-vdW": 1.44, "RPBE": 1.27}}, "top_above_the_free_molecule_eV": {"covered": {"rev-vdW-DF2": 0.41, "r²SCAN+rVV10": 0.22, "optB88-vdW": -0.05, "RPBE": 4.03, "range": "4.08 eV, 346% of their mean size (0.46 eV without RPBE)", "signs": "differ"}, "clean": {"rev-vdW-DF2": -0.52, "r²SCAN+rVV10": -0.62, "optB88-vdW": -0.73, "RPBE": 1.58}}, "rise_of_the_top_from_the_clean_face_eV": {"rev-vdW-DF2": 0.93, "r²SCAN+rVV10": 0.84, "optB88-vdW": 0.68, "RPBE": 2.45, "range": "1.77 eV, 144% of their mean size (0.25 eV without RPBE)", "signs": "agree"}, "rates": {"about": "By transition-state theory, at kT/h over the highest in free energy of the top and the two sides, with no tunnelling, diffusion or count of equivalent paths. Where two fragments meet, a constant is per site, and is to be multiplied by both coverages. The adsorbate's atoms vibrate harmonically on a rigid slab, with imaginary modes and those under 50 cm⁻¹ raised to that, which understates the entropy of what is loosely bound. They leave out the layer's own vibrations and the entropy of its arrangements. The products apart have no energy here, so no rise to them is counted.", "°C": [200, 300, 400], "forward": {"rev-vdW-DF2_zero_point_change_to_the_top_eV": 0.05, "rev-vdW-DF2_prefactor_over_the_top_at_300_°C_per_s": "6.7e+09", "log10_rate_constant_per_s": {"rev-vdW-DF2": [-5.5, -2.9, -1.0], "r²SCAN+rVV10": [-4.1, -1.8, -0.1], "optB88-vdW": [-5.1, -2.5, -0.7], "RPBE": [-23.3, -17.5, -13.5], "range": [19.2, 15.7, 13.4], "range_without_RPBE": [1.4, 1.1, 0.9]}}, "from_the_gas": {"about": "Of an ideal gas that is trapped at every collision, and then either leaves or takes this step, on 15 sites a nm². It assumes a free way to where the path begins, which may be a ready hole in the layer, so the real chance may be orders of magnitude lower.", "collisions_per_site_and_s_at_10_Pa": [4800.0, 4400.0, 4000.0], "log10_chance_per_collision_if_the_way_in_is_free": {"rev-vdW-DF2": [-15.2, -14.2, -13.5], "r²SCAN+rVV10": [-13.2, -12.5, -12.1], "optB88-vdW": [-10.4, -10.2, -10.1], "RPBE": [-53.8, -46.0, -40.6], "range": [43.4, 35.8, 30.5], "range_without_RPBE": [4.8, 4.0, 3.4]}}}, "in_rev-vdW-DF2": {"apart": {"Ti(CH3CH(CH3)O)4*": "it lies clear of the slab"}, "along_the_path": {"before": {"eV_against_the_top_on_the_structures_mesh": -0.97, "parting_Ti1–O23_Å": 2.05, "bonded": "O to 1 Si"}, "top": {"eV_against_the_top_on_the_structures_mesh": 0.0, "parting_Ti1–O23_Å": 3.52, "bonded": "Ti to 1 Si; O to 1 Si"}, "after": {"eV_against_the_top_on_the_structures_mesh": -0.43, "parting_Ti1–O23_Å": 4.29, "bonded": "Ti to 1 Si and 1 Ti; O to 1 Si and 1 Ti"}}, "at_the_top": {"bonds_to_the_slab_Å": {"Ti1–Si(s)": [3.08], "O23–Si(s)": [1.68]}, "own_bonds_Å": {"C2–C6": 1.52, "C6–C8": 1.53, "Ti1–O12": 1.83, "C6–O12": 1.43, "C13–C17": 1.52, "C17–C19": 1.52, "C17–O23": 1.44, "C24–C28": 1.51, "C28–C30": 1.52, "Ti1–O34": 1.79, "C28–O34": 1.42, "C35–C39": 1.53, "C39–C41": 1.52, "Ti1–O45": 1.78, "C39–O45": 1.42}, "bader_charge_e": -0.54, "bader_charges_e": {"Ti1": 1.89, "C2": 0.02, "C6": 0.52, "C8": 0.03, "O12": -1.07, "C13": 0.01, "C17": 0.5, "C19": 0.02, "O23": -1.36, "C24": 0.01, "C28": 0.52, "C30": 0.02, "O34": -1.07, "C35": 0.03, "C39": 0.52, "C41": 0.01, "O45": -1.08}, "work_function_eV": {"the_layer_alone": 3.44, "with_it": 2.95}, "wavenumbers_cm-1": "98i 45 50 57 61 75 79 86 91 92 97 100 105 115 122 132 140 153 157 161 172 213 222 241 259 265 277 282 283 311 319 323 329 338 357 387 404 412 420 454 460 463 473 521 573 599 615 835 839 844 858 902 904 905 907 911 911 916 929 942 953 977 991 1094 1099 1101 1106 1112 1117 1129 1139 1144 1146 1150 1153 1298 1299 1307 1312 1312 1315 1328 1334 1337 1341 1344 1347 1353 1354 1360 1363 1412 1421 1421 1423 1423 1428 1429 1429 1433 1437 1439 1443 1450 1451 1453 1467 2839 2881 2904 2921 2924 2932 2941 2943 2948 2952 2963 2972 2992 2995 3003 3007 3013 3014 3017 3018 3020 3028 3031 3033 3035 3038 3039 3050", "to_the_nearest_spectators_Å": ["H44–H(l) 2.09", "H15–H(l) 2.21", "H16–H(l) 2.23"], "structure_Å": "Ti1 0.00 0.00 1.94; C2 0.39 0.35 5.49; H3 0.58 1.43 5.56; H4 -0.62 0.19 5.10; H5 0.46 -0.07 6.50; C6 1.43 -0.30 4.59; H7 1.28 -1.40 4.60; C8 2.84 -0.02 5.11; H9 3.61 -0.47 4.48; H10 2.94 -0.44 6.12; H11 3.03 1.06 5.17; O12 1.28 0.14 3.23; C13 3.49 3.23 1.87; H14 2.50 3.44 1.45; H15 3.62 3.83 2.78; H16 4.24 3.54 1.12; C17 3.62 1.76 2.23; H18 2.88 1.53 3.01; C19 5.01 1.40 2.74; H20 5.75 1.57 1.94; H21 5.05 0.34 3.02; H22 5.27 2.01 3.62; O23 3.32 0.86 1.15; C24 -1.12 -3.75 2.22; H25 -0.50 -3.70 1.32; H26 -1.04 -4.75 2.65; H27 -2.17 -3.57 1.93; C28 -0.67 -2.70 3.22; H29 0.41 -2.85 3.43; C30 -1.44 -2.78 4.54; H31 -2.51 -2.65 4.37; H32 -1.10 -2.00 5.25; H33 -1.27 -3.76 5.01; O34 -0.84 -1.43 2.61; C35 -2.00 2.59 4.04; H36 -1.23 2.38 4.80; H37 -2.48 3.54 4.30; H38 -2.75 1.79 4.08; C39 -1.37 2.68 2.65; H40 -2.10 3.14 1.95; C41 -0.09 3.51 2.65; H42 0.68 3.01 3.25; H43 0.27 3.64 1.62; H44 -0.28 4.51 3.07; O45 -1.10 1.39 2.13; Si(s) -1.71 -0.66 -0.54; Si(s) 2.69 0.92 -0.42; H(l) -1.14 6.40 3.30; H(l) 4.32 5.92 3.01; H(l) 6.28 3.75 1.97"}}, "notes": ["Ti(CH3CH(CH3)O)4* is bound differently on the clean face (Ti to 2 Si and 1 Ti; O to 1 Si (×2)), so the two faces' values are of unlike states.", "The two faces' tops are bound in unlike ways, so their difference includes a change of path.", "In RPBE the reactant lies above the free molecule at this structure, so barriers and rates from that state mean little there."], "doubts": ["Some of these results are doubtful; see the notes after them."], "notes_on_the_results": {"doubts": ["Ti(CH3CH(CH3)O)4*, with the layer, moves an atom of the slab by about 1.12 Å, so it doesn't simply lie on the face as that was cut.", "The top, with the layer, moves an atom of the slab by about 1.17 Å, so it doesn't simply lie on the face as that was cut."]}, "run_times": ["a search for a fragment's layers with the learned potential PET-MAD (239 atoms): 13,681 s on 16 vCPUs (Intel Xeon).", "anneals by molecular dynamics, and relaxations with a learned potential, and not DFT (151 atoms): 158 s on one shared H100.", "relaxations with a learned potential, and not DFT (151 atoms): 2 s on one shared H100.", "rev-vdW-DF2 relaxation of a slab in our DFT code, 5 runs (151 atoms): 327 to 572 s each on 16 vCPUs (AMD EPYC, Intel Xeon).", "rev-vdW-DF2 single point on a slab in our DFT code, with a search for lower electronic states, 4 runs (151 to 196 atoms): 49 to 489 s each on 16 vCPUs (AMD EPYC, Intel Xeon).", "a search for a fragment's poses with the learned potential PET-MAD (141 atoms): 2,427 s on 16 vCPUs (Intel Xeon).", "a search for a step's saddles with the learned potential PET-MAD, 2 runs (141 to 196 atoms): 2,158 to 5,678 s each on 16 vCPUs (AMD EPYC, Intel Xeon).", "a search for a fragment's poses among spectators with the learned potential PET-MAD (196 atoms): 9,537 s on 16 vCPUs (Intel Xeon).", "rev-vdW-DF2 search for a saddle and its ends in our DFT code, with the learned potential PET-MAD choosing the steps (196 atoms): 2,272 s on 16 vCPUs (Intel Xeon).", "r²SCAN+rVV10 single point on a slab in our DFT code, with a search for lower electronic states, 2 runs (151 to 196 atoms): 128 to 137 s each on 16 vCPUs (AMD EPYC).", "optB88-vdW single point on a slab in our DFT code, with a search for lower electronic states, 2 runs (151 to 196 atoms): 61 to 80 s each on 16 vCPUs (AMD EPYC).", "RPBE single point on a slab in our DFT code, with a search for lower electronic states, 2 runs (151 to 196 atoms): 37 to 44 s each on 16 vCPUs (AMD EPYC).", "rev-vdW-DF2 force constants of an adsorbate by finite differences in our DFT code, 8 runs (196 atoms): 852 to 2,303 s each on 16 vCPUs (AMD EPYC, Intel Xeon)."]}